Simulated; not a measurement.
{"formula": "Zn3Sn2O7", "space_group": "Cmc2_1", "property": "elastic stiffness", "method": {"name": "r²SCAN, from the stresses under strains of about 1% with the atoms relaxed, at 0 K", "program": "dft", "known_error": "In our tests of r²SCAN on semiconductors and insulators without moments, the bulk modulus was typically 6% from the measured one (167 crystals), and the shear modulus 4%, mostly too high (57)."}, "notes": ["The constants are the independent ones, in Voigt's notation, with x along a and y in the plane of a and b.", "The first three moduli are a polycrystal's, as Hill's means of Reuss's and Voigt's bounds, and they give the sound speeds and the Debye temperature. The hydrostatic bulk modulus is a single crystal's, in the limit of zero pressure. The minimum conductivity is Cahill's estimate of what vibrations alone would carry in the same solid fully disordered, at high temperature, and isn't the crystal's.", "An elastically stable crystal can still have unstable vibrations.", "The values leave out spin–orbit coupling.", "The remaining notes are on the crystal's structure and ground state.", "The gap of an oxide of Zn, Cd, In or tetravalent Sn in r²SCAN is often half the real one."], "values": {"bulk_modulus_GPa": 184, "shear_modulus_GPa": 79.2, "young_modulus_GPa": 208, "poisson_ratio": 0.31, "elastically_stable": true, "elastic_constants_GPa": {"C11": 271, "C12": 125, "C13": 137, "C22": 285, "C23": 127, "C33": 330, "C44": 80.4, "C55": 67.5, "C66": 85.3}, "density_g_per_cm3": 6.82, "hydrostatic_bulk_modulus_GPa": 183, "bulk_modulus_bounds_GPa": [183, 185], "shear_modulus_bounds_GPa": [78.7, 79.7], "universal_anisotropy_index": 0.07, "bulk_over_shear_modulus": 2.33, "young_moduli_along_x_y_z_GPa": [192, 211, 243], "linear_compressibilities_along_x_y_z_per_TPa": [2.06, 1.97, 1.41], "longitudinal_sound_speed_km_per_s": 6.52, "transverse_sound_speed_km_per_s": 3.41, "mean_sound_speed_km_per_s": 3.81, "debye_temperature_K": 509, "minimum_lattice_thermal_conductivity_W_per_m_K": 1.5}, "structure": {"cell": {"a": 18.785, "b": 5.327, "c": 5.312}, "sites": [["Zn", "4a", 0, 0.2465, 0], ["Zn", "8b", 0.2045, 0.2764, 0.0667], ["Sn", "8b", 0.1038, 0.2473, 0.5294], ["O", "4a", 0, 0.1204, 0.6242], ["O", "8b", 0.0745, 0.4185, 0.2014], ["O", "8b", 0.1358, 0.0826, 0.8558], ["O", "8b", 0.2056, 0.3692, 0.4386]], "relaxed_in": "r²SCAN", "starting_structure": "a calculated one from the Alexandria database"}, "ground_state": {"method": "r²SCAN", "program": "dft", "energy_above_hull_meV_per_atom": 55, "magnetic_order": "none"}, "run_times": {"this_property": ["r²SCAN relaxation in a fixed cell for the elastic constants, 7 runs (24 atoms, 64 k-points): from 22 s (3 steps) to 65 s (8 steps) on 16 vCPUs (AMD EPYC), summing to 4.3 min."]}}